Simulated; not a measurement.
{"formula": "SrAl4", "space_group": "I4/mmm", "property": "dilute substitutional solute", "of": {"solute": "Si"}, "method": {"name": "r²SCAN supercell, relaxed in a fixed cell and corrected for its strain", "program": "dft", "known_error": "In pure non-magnetic metals, plain r²SCAN missed 22 measured heats of solution by 0.13 eV on average and up to 0.5, 32 changes of volume by 0.6 Å³ and up to 3.8, with transition metals' the worst, and 18 bindings with a vacancy by 0.07 eV and up to 0.2, and all three heats at saturation were 0.3 to 0.7 eV too high; no compound was checked."}, "notes": ["One atom of Si took the place of one of Al or Sr in a supercell of 50 atoms that repeats every 10.0 Å, and the atoms were relaxed in the fixed cell. Each of three unlike sites was calculated.", "Only the kinds of vacancy beside the solute were calculated, and the host's commonest may be another.", "An element's sites are numbered in the order in which the structure lists them."], "values": {"replaces": "Al", "site": ["Al", "4e", 0, 0, 0.3833], "heat_of_solution_from_its_element_eV": -0.16, "chemical_potential_of_the_replaced_atom_for_that_heat_from_its_element_eV": -0.2, "heat_of_solution_at_saturation_eV": 0.28, "change_of_volume_Å3_per_solute_atom": -5.5, "strongest_binding_with_a_neighbouring_vacancy_eV": 0.46, "that_vacancy_is_of": "Al"}, "structure": {"cell": {"a": 4.455, "c": 11.208}, "sites": [["Sr", "2a", 0, 0, 0], ["Al", "4d", 0, 0.5, 0.25], ["Al", "4e", 0, 0, 0.3833]], "relaxed_in": "r²SCAN", "starting_structure": "a calculated one from the Materials Project"}, "ground_state": {"method": "r²SCAN", "program": "dft", "energy_above_hull_meV_per_atom": 0, "magnetic_order": "none"}, "notes_on_the_results": {"notes": ["Its heat of solution on Al2 is −0.16 eV, counted from Si (space group Fd-3m), so dissolving it gives off heat. That is for the growth of the host that favours the solute most, with a chemical potential, counted from the element at 0 K, of −0.20 eV for Al, in equilibrium with solid SrAl₂ from the Materials Project. The heat would be 0.16 eV on Al1 and 2.41 eV on Sr, in the growth that favours each. So those differences needn't be site preferences. The Si prefers the site of Al2 to that of Sr by 3.38 eV where the host is grown poorest in Al, and the site of Al2 to that of Sr by 2.37 eV where it is poorest in Sr. At saturation the heat on Al2 is 0.28 eV, with chemical potentials, counted from the elements at 0 K, of −0.24 eV for Si and 0.00 eV for Al, in equilibrium with solid SrAl₂Si₂ from the Materials Project. The higher the heat at saturation, the less dissolves.", "With the Si on Al2, relaxing moves the nearest atoms: 5 Al by 0.05 Å inwards. The Si stays on the site, and as nearest neighbours has 5 Al at 2.56 to 2.63 Å. By the cell's stress and the host's bulk modulus, each atom of Si would shrink the crystal by 5.5 Å³, or 25% of a mean atom's volume. This state has no moments, and no run started with one on the solute.", "On Al1 the Si would change the volume by −3.2 Å³, and has 8 Al at 2.62 to 3.24 Å. On Sr it would change the volume by −4.4 Å³, ends 1.32 Å off the site, and has 6 Al at 2.72 to 2.93 Å.", "Its binding energy with a vacancy of Al2 at 2.62 Å is 0.46 eV, so they attract. There the Si, which is on Al2, moves 0.06 Å away from the empty site. With other neighbours it is 0.23 eV for Al1 at 2.68 Å. Each is counted from the solute and the vacancy in cells of their own, with every cell corrected for its strain. A lone vacancy takes 0.88 eV on Al2 and 0.92 eV on Al1, in the growth for which the heat of solution is given.", "No site between the atoms was calculated. Each cell was relaxed again after the Si, or a lone vacancy's neighbour, had been pushed 0.3 Å off its place, so that no symmetry could hold it. That lowered the cell's energy by 0.95 eV for the lone Si on Sr, and the results above are for that form. A lower form may still have been missed. Zero-point motion and the entropy of vibrations are left out."]}, "run_times": {"this_property": ["Choice of a supercell: 3 s on 16 vCPUs (AMD EPYC).", "r²SCAN single point (5 atoms, 1,440 k-points): 14 s on 16 vCPUs (AMD EPYC).", "r²SCAN single point, 10 runs: from 13 s (5 atoms, 1,440 k-points) to 3.2 min (50 atoms, 144 k-points) on 16 vCPUs, summing to 22 min.", "r²SCAN relaxation in a fixed cell, 22 runs (18 k-points): from 21 s (50 atoms, 4 steps) to 75 s (50 atoms, 10 steps) on 16 vCPUs (AMD EPYC), summing to 13 min.", "Together these used 9.5 vCPU-hours.", "Its runs, timed or not, include those on the perfect crystal, but not any shared ones behind its elements' energies and its competing phases."]}}